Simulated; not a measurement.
{"formula": "Ca2Ge", "space_group": "Fm-3m", "property": "point defect", "of": {"defect": "B on Ge's site"}, "method": {"name": "HSE06 supercell at one k-point, with the atoms held where r²SCAN left them after a search in PBEsol, and corrected for its size", "program": "VASP 6.6.1, with our DFT code for the band gap and the permittivities, and pydefect 0.10.1 for the correction"}, "notes": ["Each charge's spin was chosen at a k-point that splits degenerate levels, and in PBEsol unless another came close there, so a higher one may be the true one. Only the nearest neighbours are listed, so longer bonds may be left out."], "values": {"host_band_gap_eV": 1.03, "stable_charges": [1, 0, -1], "transition_levels": [{"charges": "+1/0", "above_valence_band_eV": 0.45, "below_conduction_band_eV": 0.58}, {"charges": "0/-1", "above_valence_band_eV": 0.87, "below_conduction_band_eV": 0.16}]}, "structure": {"cell": {"a": 7.172}, "sites": [["Ca", "8c", 0.25, 0.25, 0.25], ["Ge", "4a", 0, 0, 0]], "relaxed_in": "r²SCAN", "starting_structure": "a calculated one from the Materials Project"}, "ground_state": {"method": "r²SCAN", "program": "our DFT code", "energy_above_hull_meV_per_atom": 0, "magnetic_order": "none"}, "notes_on_the_results": {"notes": ["Charges from +3 to −1 were calculated, in a supercell of 48 atoms whose images lie 12.4 Å apart. There, at one mean-value k-point, away from Γ, VASP relaxed 18 defect structures with PBEsol, and then, with r²SCAN, the best at each charge that the defect held. A relaxation stops, often at its first step in the second functional, once it is predicted to gain under 4 meV more in the first or 8 meV in the second, and that gain is counted. One that runs out of steps may have up to 50 meV left. The size correction (after Kumagai and Oba) uses a static permittivity of 15.9.", "VASP then ran HSE06 on four of the defect's structures and on the perfect cell, with the atoms held. Those are the states that were stable in r²SCAN or might become so, and the hybrid hasn't tested any other charge. The valence-band top is the perfect cell's highest level, moved by r²SCAN's step from its k-point to the true top, and the gap of 1.0 eV is HSE06's by our DFT code.", "As the Fermi level rises through the gap, the defect's charge goes from +1 to 0, then −1. (+1/0) lies 0.45 eV above the valence-band top and 0.58 eV below the conduction-band bottom. (0/−1) lies 0.87 eV above the valence-band top and 0.16 eV below the conduction-band bottom.", "Counting from the valence-band top, the study from r²SCAN's energies, in the same gap, has (+1/0) at 0.47 eV; (0/−1) at 0.93 eV.", "At a charge of −1, it has 8 Ca at 2.95 to 2.99 Å, where Ge had 8 Ca at 3.11 Å. At a charge of 0, with one unpaired electron and 57% of the atoms' spin on one B, it has 8 Ca at 2.95 to 3.09 Å, where Ge had 8 Ca at 3.11 Å. At a charge of +1, with two unpaired electrons and 59% of the atoms' spin on one B, it has 8 Ca at 3.09 Å, where Ge had 8 Ca at 3.11 Å.", "The remaining notes are on the crystal's structure and ground state.", "At its size, the gap in r²SCAN is typically 20 to 40% too narrow, by our tests, and can be under half the real one."], "on_the_method": {"known_error": "Only two deep acceptors' levels were checked, which were 0.06 and 0.13 eV deeper than measured."}}, "run_times": {"this_property": ["Our DFT code, r²SCAN single point (3 atoms, 5×5×5 k-mesh): 4 s on 4 vCPUs (Intel Xeon).", "Our DFT code, HSE06 single point with band energies (3 atoms, 6×6×6 k-mesh, bands at 2 k-points): 12 s on 16 vCPUs (Intel Xeon).", "Our DFT code, r²SCAN single point with band energies (3 atoms, 6×6×6 k-mesh, bands at 4 k-points): 5 s on 4 vCPUs (Intel Xeon).", "Our DFT code, r²SCAN DFPT Γ-point phonons, permittivity and Born charges with their ground state (3 atoms, 6×6×6 k-mesh, further k-points of its own for the field's response): 25 s on 4 vCPUs (Intel Xeon).", "pydefect, finite-size charge corrections, 28 runs: 1 to 4 s each on 4 vCPUs, summing to 68 s.", "Its runs, timed or not, include those on the perfect crystal, and the semilocal search for the defect's structures."]}}